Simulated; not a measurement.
{"what": "The least recoil energy that knocks HfBr off a surface, as in sputtering and in the ion step of plasma atomic layer etching", "surface": "bare amorphous HfO₂, then modified (added HBr: 6 in the cell, or 5.0 per nm²)", "kick": "It's given to the group HfBr, led by its Hf, along the outward normal. All its atoms get the same velocity, whereas a real collision usually hits one. Of a recoil of the Hf alone, only 69% would be the motion of the group as a whole, so its threshold could be quite different.", "series": "Other records change the material, its ending, the modifier, its coverage, the kicked atoms or the angle.", "method": "Born–Oppenheimer molecular dynamics in plane-wave PAW DFT, with r²SCAN in VASP, a cutoff of 400 eV and no dipole correction. It has Γ alone, Gaussian smearing of 0.08 eV, whose free energy it follows, and the PAW files Br, H, Hf_pv and O.", "search": "The kicked atoms are given one common velocity, and the rest start still, at 0 K. Velocity Verlet moves them on VASP's forces, with no thermostat and a time step that keeps each move under about 0.1 Å. As bonds stretch, the electrons are solved again from spin-polarised starts, and a lower state is taken. A trial near the threshold then goes back to about where that state became the lower. The energy that it still gains is added to the outward motion of the kicked atoms and their ligands. A trial ends once the leading atom has turned back, or has come clear, with whatever it carries, by 2.5 Å more than the covalent radii's sum and at least 4 Å, or by 0.8 Å less once it's over the whole slab and pulled by under 0.2 eV/Å. One that does neither in 1.6 ps or 700 steps, or that nears the slab's next image, counts as not leaving. One that is clear counts as leaving if it has energy to spare. That is its kinetic energy along the normal, less the binding that remains and the numerical drift of the total energy, of which a hot molecule, or one with atoms that weren't kicked, is charged only its rise's share. The binding comes from the slab and the fragment calculated apart, each neutral and as it stands. Kicks are tried until one that takes it off and one that doesn't lie within 6%. That assumes that a stronger kick never does less, which can fail where the atom runs into others or can take them with it. Where that seemed likely, a weaker kick was tried too.", "limits": "This is one site and one direction, and counts only the first flight. What leaves is taken to be neutral, and the electrons stay in their lowest state that was found. Their total spin is free to change, which a real flight may be too quick for, and would then cost more. There are no vibrations, which would spread the threshold, and no spin–orbit coupling, which would lower it for a heavy open-shell atom. It isn't the ion energy at which sputtering begins, since an ion passes on only part of its energy, and that has to be turned outwards.", "check_against_measurements": "Three thresholds in r²SCAN were checked against electron-beam damage. A threshold's largest part is the energy to free an atom, which was checked by 24 elements' cohesive energies, without zero-point or spin–orbit terms. In r²SCAN those are a mean of 0.36 eV (6%) off, and the differences between elements 0.51 eV (25%), of which 94% have the right sign. The three thresholds meet the marks that were set beforehand, and those differences miss theirs, of 20%. Neither check has a surface of this sort, so it's unchecked.", "slab": "Hf₂₈Br₆H₁₂O₅₉, over 119 Å². The slab was cut from a glass that the learned potential PET-MAD-S 1.6 quenched from the melt, and that r²SCAN+rVV10 relaxed to zero stress. Its lower part is held, and carries three split water molecules. That potential placed the water, and annealed the slab, and r²SCAN+rVV10 then chose among several forms. Of the surface before its modification: This is one patch of 1.2 nm² of one glass, whose sites differ from each other and from other patches'. The modified layer is the lowest, in r²SCAN+rVV10 in our DFT code, of those that learned potentials proposed after 9,713 trial structures. A plasma leaves a layer that is less ordered, and often thicker. Its lattice is r²SCAN+rVV10's, from our DFT code. Its free atoms were relaxed in r²SCAN in VASP, to a largest force of 0.03 eV/Å.", "threshold_in_r²SCAN": {"eV": 16.3, "between_eV": [15.82, 16.69], "found": "as the middle of those two kicks, to within 2.7%", "the_Hf_leaves_just_above_it_as": "HfBr(OH)₃"}, "the_kicked_atoms": {"about": "In r²SCAN, before the kick. Bonds are judged by distance, up to 1.25 times the covalent radii's sum, but none is counted between a compound's cations, and only one for an H on a non-metal. Bader's charges scatter by about 0.1 e between like atoms.", "kicked_mass_Da": 258.4, "depth_of_the_Hf_under_the_highest_atom_Å": 2.15, "bonds_to_the_rest_Å": {"Hf–O": [1.94, 2.09, 2.12, 2.22], "Hf–Br": [2.79]}, "bonds_within_the_group_Å": {"Hf–Br": [2.5]}, "in_the_way": "Going straight, a kicked Hf would pass 2.42 Å from Br 101. They're 2.79 Å apart at rest, and their covalent radii sum to 2.95. So it probably has to squeeze past, and the threshold may not be a measure of its bonds alone.", "Bader_charges_e": {"the_kicked_Hf": 2.5, "the_whole_group": 1.91, "mean_of_the_atoms_that_hold_it": {"Br": -0.64, "O": -1.3}}, "the_slab's_gap_on_these_k_points_eV": 3.88}, "frozen_removal_energy": {"about": "The energy to take the kicked atoms far away with every atom frozen, theirs and the slab's, as single points on the r²SCAN structure. The slab and the free atoms are each neutral, and each the lowest that a few starting spins led to. The other methods start from r²SCAN's electronic states, and only rVV10 has long-range dispersion. Nothing relaxes, so it's more than a desorption energy.", "eV": {"r²SCAN": 18.84, "r²SCAN+rVV10": 19.23, "PBEsol": 18.68, "RPBE": 16.49, "HSE06": 18.95}, "the_methods": "agree that it costs energy", "spread_eV": 2.75, "spread_%_of_r²SCAN's": 14.6, "moments_in_r²SCAN_μB": {"free HfBr": 1, "the slab that is left": 3.0}}, "trials_in_r²SCAN": [{"kick_eV": 13.45, "outcome": "the Hf turned back", "after_fs": 517, "steps_calculated": 573, "highest_rise_of_the_group's_centre_Å": 4.16, "drift_of_the_total_energy_%_of_the_kick": 12.5}, {"kick_eV": 15.82, "outcome": "the Hf was still attached when the time ran out", "after_fs": 546, "steps_calculated": 701, "highest_rise_of_the_group's_centre_Å": 4.79, "drift_of_the_total_energy_%_of_the_kick": 15.4}, {"kick_eV": 16.69, "outcome": "HfBr(OH)₃ leaves", "after_fs": 398, "steps_calculated": 479, "highest_rise_of_the_group's_centre_Å": 5.23, "binding_that_remains_eV": 0.07, "spare_eV": 0.25, "drift_of_the_total_energy_%_of_the_kick": 9.4}, {"kick_eV": 17.61, "outcome": "HfBr(OH)₂ leaves", "after_fs": 429, "steps_calculated": 534, "highest_rise_of_the_group's_centre_Å": 6.63, "binding_that_remains_eV": 0.8, "spare_eV": 0.14, "gained_by_changes_of_spin_state_eV": 0.03, "drift_of_the_total_energy_%_of_the_kick": 7.0}, {"kick_eV": 26.67, "outcome": "HfBr₂(OH)₂ leaves", "after_fs": 197, "steps_calculated": 213, "highest_rise_of_the_group's_centre_Å": 5.91, "kinetic_energy_along_the_normal_eV": 10.73, "binding_that_remains_eV": 0.24, "spare_eV": 10.18, "drift_of_the_total_energy_%_of_the_kick": 3.7}], "the_slowest_flight_that_left": {"about": "In r²SCAN, after the kick of 16.69 eV. The rise, the kinetic energy and the pull are along the normal, for the centre of mass of the kicked atoms with any ligands that hung on them, less any that have broken away. Their moment is that within the PAW spheres, which hold only part of it.", "columns": ["fs", "rise_Å", "kinetic_energy_eV", "the_cell's_potential_energy_eV", "pull_back_eV_per_Å", "moment_μB"], "rows": [[14.8, 15.21, 1.25, 4.91, 0.0], [31.3, 1.04, 12.12, 3.15, 6.46, 0.0], [47.8, 1.5, 9.07, 4.75, 6.57, 0.0], [69.72, 2.02, 5.98, 6.69, 5.19, 0.0], [96.38, 2.52, 3.76, 7.63, 0.21, 0.0], [126.85, 3.01, 2.97, 8.2, 3.12, 0.0], [162.7, 3.51, 2.44, 9.24, -0.67, 0.0], [198.54, 4.01, 2.52, 9.72, 1.64, 0.0], [241.25, 4.51, 1.13, 12.34, 4.47, 0.0], [359.6, 5.0, 0.29, 11.97, -4.69, 0.0]], "hardest_pull_eV_per_Å": 6.64, "at_a_rise_of_Å": 1.43, "as_HfBr(OH)₃_comes_clear": {"angle_from_the_normal_deg": 43, "kinetic_energy_of_its_sideways_motion_eV": 0.45, "kinetic_energy_of_its_rotation_and_vibration_eV": 3.37, "kinetic_energy_of_the_slab_eV": 3.42, "largest_move_of_an_atom_of_the_slab_Å": 3.32}}, "tests_of_the_method": {"The frozen removal energy in r²SCAN on a shifted 2×2 mesh": {"eV": 18.84, "difference_eV": 0.0, "difference_%": 0.0}}, "structure": {"about": "In Å, with atoms counted from 0.", "cell": [[11.045, 0.0, 0.0], [-0.301, 10.819, 0.0], [0.0, 0.0, 27.2]], "symbols": ["O", "O", "O", "Hf", "Hf", "O", "O", "O", "Hf", "O", "Hf", "Hf", "O", "O", "O", "O", "O", "Hf", "O", "Hf", "Hf", "O", "O", "O", "O", "O", "O", "Hf", "O", "O", "Hf", "O", "Hf", "Hf", "O", "Hf", "O", "O", "O", "Hf", "O", "H", "H", "O", "H", "H", "O", "H", "H", "O", "Hf", "O", "O", "O", "O", "O", "Hf", "Hf", "O", "O", "Hf", "O", "O", "Hf", "O", "O", "O", "O", "Hf", "O", "Hf", "O", "Hf", "O", "O", "O", "O", "Hf", "O", "Hf", "O", "Hf", "Hf", "O", "O", "O", "O", "Hf", "O", "O", "O", "O", "Hf", "H", "Br", "Br", "H", "H", "H", "H", "Br", "Br", "Br", "Br", "H"], "positions": [[4.261, 1.958, 4.916], [9.528, 8.735, 4.066], [10.165, 4.413, 4.75], [1.026, 4.792, 4.981], [-0.088, 9.996, 4.558], [4.146, 7.474, 2.655], [6.901, 8.256, 4.61], [1.971, 3.436, 3.627], [3.057, 7.979, 4.209], [5.046, 4.194, 6.951], [2.333, 1.742, 4.914], [5.618, 2.347, 6.356], [9.872, 0.572, 5.287], [7.57, 2.533, 5.751], [1.544, 9.102, 3.87], [0.983, 5.385, 6.872], [2.018, 6.307, 4.3], [8.725, 8.243, 5.782], [9.403, 6.454, 6.39], [8.717, 4.309, 6.109], [5.617, 9.168, 6.042], [10.53, 9.066, 6.431], [4.279, 2.08, 8.061], [5.564, 0.263, 6.567], [1.72, 0.124, 5.932], [3.958, 7.954, 6.117], [6.887, 7.56, 6.973], [8.797, 1.012, 6.78], [7.66, 9.826, 6.836], [9.74, 2.813, 7.216], [-0.152, 6.857, 7.828], [7.726, 4.499, 7.956], [0.732, 10.249, 7.7], [0.517, 3.438, 7.92], [1.548, 3.061, 6.13], [6.206, 5.764, 7.69], [1.466, 8.172, 7.661], [6.846, 1.814, 8.203], [5.192, 9.052, 8.168], [3.387, 7.977, 8.179], [6.962, 5.309, 5.578], [6.879, 6.044, 4.958], [6.892, 8.544, 3.691], [1.034, 0.885, 3.479], [0.503, 1.544, 3.021], [2.618, 3.776, 3.006], [4.565, 9.685, 4.312], [4.377, 10.627, 4.22], [3.936, 6.808, 2.0], [4.166, 6.136, 8.36], [4.038, 3.976, 8.702], [9.354, 8.117, 8.69], [9.976, 0.176, 8.224], [10.332, 5.075, 8.646], [5.703, 4.231, 9.619], [2.825, 10.197, 8.549], [5.192, 0.322, 8.63], [7.322, 8.679, 8.749], [1.001, 1.471, 8.307], [3.892, 3.01, 11.614], [7.427, 3.178, 9.606], [-0.041, 3.12, 10.033], [0.345, 7.003, 9.945], [4.238, 4.657, 13.058], [6.803, 6.815, 9.434], [0.436, 9.901, 9.678], [4.365, 0.354, 10.542], [6.636, 10.456, 9.528], [10.75, 1.073, 9.94], [8.245, 4.7, 10.768], [10.244, 5.076, 10.632], [8.817, 1.721, 10.15], [2.261, 10.158, 10.608], [2.196, 3.838, 9.362], [6.574, 1.946, 11.11], [7.928, 8.752, 10.769], [2.856, 8.18, 10.248], [10.01, 8.579, 10.609], [6.212, 5.12, 12.429], [7.396, 6.592, 11.381], [2.379, 3.747, 13.336], [7.644, 10.981, 11.131], [5.024, 1.392, 12.12], [1.575, 1.159, 11.055], [9.606, 10.519, 11.29], [6.629, 0.006, 12.7], [1.039, 5.085, 11.461], [1.769, 3.16, 11.342], [9.423, 6.8, 11.483], [3.562, 6.009, 11.844], [5.486, 7.699, 11.616], [0.818, 8.851, 11.852], [1.806, 6.91, 11.518], [6.667, -0.732, 13.336], [1.146, 6.921, 14.046], [3.46, -0.533, 13.292], [0.735, 8.971, 12.815], [4.675, 7.109, 11.55], [6.834, 4.415, 12.675], [1.692, 4.136, 13.9], [7.558, 7.846, 13.815], [5.469, 2.572, 14.451], [4.393, 5.914, 15.213], [10.374, 3.061, 12.907], [5.49, 8.047, 12.529]], "held_atoms": [0, 1, 2, 3, 4, 5, 6, 7, 8, 9, 10, 11, 12, 13, 14, 15, 16, 17, 18, 19, 20, 21, 22, 23, 24, 25, 26, 27, 28, 29, 30, 31, 32, 33, 34, 35, 36, 37, 38, 39, 40, 41, 42, 43, 44, 45, 46, 47, 48], "kicked_atoms": [63, 102], "direction_of_the_kick": [0, 0, 1], "moves_of_over_0.2_Å_by_the_end_of_the_trial_at_16.69_eV": {"O 59": [0.06, -0.11, -0.16], "O 61": [0.2, 0.09, 0.13], "Hf 63": [-0.28, 2.0, 5.31], "Hf 68": [0.16, 0.06, 0.1], "O 69": [0.23, -0.04, -0.15], "O 73": [0.08, 0.29, 0.12], "O 76": [-0.07, 0.14, 0.52], "O 78": [-0.54, 2.01, 6.78], "Hf 79": [0.07, -0.28, 0.11], "O 80": [2.06, 1.3, 4.24], "O 83": [0.05, 0.14, 0.28], "O 86": [1.31, 0.61, 0.46], "Hf 87": [0.31, 0.24, 0.04], "O 88": [0.0, -0.06, 0.19], "O 89": [-0.77, 2.31, 5.49], "O 90": [1.41, -2.82, 1.03], "O 91": [-0.13, 0.01, 0.24], "Hf 92": [0.4, 0.58, 0.99], "Br 94": [-0.42, 0.14, 0.66], "Br 95": [0.0, -0.2, 0.32], "H 96": [-0.4, 0.26, 0.1], "H 97": [-1.93, 1.89, 6.33], "H 98": [-0.59, 3.12, 7.22], "H 99": [3.09, 0.17, 3.15], "Br 100": [-1.19, -0.19, -0.42], "Br 101": [-0.73, -0.24, -0.12], "Br 102": [-2.11, 0.94, 5.05], "Br 103": [0.85, 0.98, 0.22], "H 104": [0.6, -2.91, 0.59]}}, "run_times": ["r²SCAN relaxation in VASP (105 atoms): 438 s on 32 vCPUs (AMD EPYC).", "single point in VASP (r²SCAN), 7 runs (97 to 105 atoms): 74 to 1,395 s each on 32 vCPUs (AMD EPYC, Intel Xeon).", "single points of a free atom or molecule in VASP, in several spin states (r²SCAN), 4 runs (2 to 8 atoms): 153 to 521 s each on 16 vCPUs (AMD EPYC, Intel Xeon).", "a leg of a r²SCAN trajectory in VASP, 32 runs (105 atoms): 263 to 5,148 s each on 32 vCPUs (AMD EPYC, Intel Xeon).", "single points in VASP (r²SCAN, r²SCAN+rVV10, PBEsol, RPBE), 2 runs (103 to 105 atoms): 165 to 897 s each on 32 vCPUs (AMD EPYC).", "single points of a free atom or molecule in VASP, in several spin states (r²SCAN, r²SCAN+rVV10, PBEsol, RPBE) (2 atoms): 191 s on 16 vCPUs (AMD EPYC).", "r²SCAN single point in VASP, with Bader's charges by critic2 (105 atoms): 132 s on 32 vCPUs (AMD EPYC).", "single points in VASP (r²SCAN, HSE06), 2 runs (103 to 105 atoms): 711 to 3,969 s each on 32 vCPUs (AMD EPYC, Intel Xeon).", "single points of a free atom or molecule in VASP, in several spin states (r²SCAN, HSE06) (2 atoms): 235 s on 16 vCPUs (AMD EPYC)."]}